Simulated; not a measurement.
{"material": "amorphous Fe₇₇B₁₄P₉", "nominal_atomic_percent": {"B": 14.0, "Fe": 77.0, "P": 9.0}, "how_its_cells_were_made": "The learned potential PET-OMat-S 1.0 cooled 4 melts of about 100 atoms (starting temperature 2400 to 2700 K) at 65 to 73 K/ps, with its pressure corrected to DFT's, to 45% of their starting temperature, and then to 300 K in a few ps. VASP, in r²SCAN at one k-point, with collinear spin from a ferromagnetic start, then relaxed each glass's atoms and volume at 0 K. So fast a quench leaves more disorder than a real glass has, and the composition may really crystallise or unmix.", "cell": "Number 3 of 4. One cell's values scatter about the glass's.", "atoms_in_the_cell": {"B": 13, "Fe": 75, "P": 9}, "structure": {"method": "A learned potential's quench, relaxed in r²SCAN by VASP.", "cubic_cell_side_angstrom": 10.248, "positions_angstrom": {"B": [[0.43, 2.5, 9.27], [9.71, 5.12, 9.36], [8.73, 10.11, 9.04], [8.23, 7.16, 3.92], [4.51, 4.11, 2.15], [7.67, 4.04, 2.67], [2.54, 4.55, 5.61], [7.03, 3.38, 9.94], [7.27, 0.72, 5.16], [9.92, 4.97, 2.46], [4.47, 0.57, 4.25], [1.54, 2.06, 0.23], [10.02, 10.0, 1.53]], "Fe": [[5.57, 0.55, 0.82], [5.57, 6.84, 0.21], [7.92, 10.11, 1.05], [5.03, 1.26, 8.17], [2.49, 5.55, 7.34], [7.38, 1.99, 6.75], [1.05, 1.27, 2.06], [7.44, 2.52, 4.14], [8.79, 7.22, 5.98], [1.11, 0.44, 6.04], [9.03, 8.36, 2.38], [2.64, 3.52, 9.37], [5.95, 4.39, 3.65], [0.72, 3.95, 0.74], [1.05, 4.1, 3.91], [2.72, 6.3, 4.68], [7.7, 6.09, 2.27], [0.73, 0.22, 9.87], [2.01, 1.57, 8.16], [1.09, 8.33, 1.51], [3.32, 0.13, 2.55], [1.57, 2.87, 6.09], [8.6, 5.09, 7.23], [8.75, 3.33, 8.82], [6.12, 3.64, 7.99], [6.67, 9.21, 9.49], [3.58, 5.0, 0.68], [0.12, 6.75, 3.65], [3.01, 9.52, 5.06], [6.57, 8.3, 2.37], [3.23, 0.9, 0.16], [2.75, 2.96, 1.76], [1.29, 7.9, 5.79], [7.45, 5.49, 9.47], [8.64, 5.01, 4.34], [4.14, 7.52, 6.49], [9.33, 1.69, 0.48], [1.79, 5.69, 2.25], [4.95, 8.51, 4.16], [4.44, 8.79, 1.25], [1.62, 6.08, 9.71], [6.42, 6.57, 4.71], [9.4, 3.12, 5.86], [9.42, 2.95, 2.76], [8.82, 0.5, 3.27], [9.68, 8.55, 10.08], [3.72, 3.37, 7.19], [8.62, 4.2, 0.85], [4.97, 2.88, 10.17], [5.49, 10.15, 6.05], [4.87, 2.16, 2.72], [3.5, 4.05, 3.9], [4.72, 5.07, 5.84], [2.7, 8.01, 3.18], [0.04, 6.66, 8.0], [7.96, 9.89, 7.02], [7.25, 1.39, 9.25], [0.86, 9.69, 3.64], [7.17, 2.25, 1.61], [6.28, 0.36, 3.34], [3.02, 9.61, 7.57], [7.53, 8.97, 4.65], [8.13, 7.68, 8.37], [0.11, 9.25, 7.73], [4.5, 5.31, 8.71], [6.36, 6.12, 7.34], [2.4, 8.8, 9.81], [2.67, 1.71, 4.16], [5.33, 2.33, 5.36], [4.62, 6.29, 2.76], [0.49, 5.44, 5.84], [0.66, 4.09, 7.99], [6.17, 4.6, 1.15], [9.81, 6.33, 0.85], [9.63, 1.37, 7.84]], "P": [[4.5, 9.54, 9.29], [7.76, 7.53, 0.48], [0.39, 1.82, 4.28], [2.1, 7.62, 7.92], [6.47, 8.18, 6.55], [3.1, 7.11, 1.01], [3.45, 1.22, 6.31], [6.95, 4.2, 5.8], [9.67, 9.22, 5.4]]}}, "density": {"method": "The volume that VASP's r²SCAN gave after the learned potential's quench.", "known_error": "Against 31 measured amorphous metals it was 3% high on average, and its root-mean-square error in a change was 9%.", "g_per_cm3": 7.11}}